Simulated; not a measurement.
{"formula": "DyAuSn", "space_group": "P6_3mc", "property": "plasma frequency and Fermi velocity", "method": {"name": "r²SCAN", "program": "Our DFT code and BoltzTraP2 26.3.1", "known_error": "In our tests on 28 metals, its plasma frequencies missed the measured ones by 13% in the median and were mostly too high, most of all in the magnets Fe and FeSn, at 1.7 and 2.6 times the measured."}, "notes": ["BoltzTraP2 interpolated the bands from 308 irreducible k-points. The sums over the Fermi surface are at 300 K, without spin–orbit coupling. The plasma frequency is Drude's, unscreened. All electrons are taken to have one mean free path λ, which isn't calculated. Correlations that make electrons heavier are left out.", "The remaining notes are on the crystal's structure and ground state.", "A real form can lie above another if it is made at high pressure or temperature. DFT can also misrank two forms, as r²SCAN puts rutile above anatase, and hcp Co above bcc.", "Dy is calculated as trivalent, with its 4f electrons held in the core, so their moment and levels are left out. Its PAW file is pslibrary's, regenerated with an added f projector that was set by agreement with VASP.", "The ground state's values with spin–orbit coupling are our DFT code's without it, plus the changes that VASP finds in r²SCAN, since our DFT code can't add it with our PAW files that hold 4f electrons in the core."], "values": {"plasma_frequency_eV": 1.65, "rms_fermi_velocity_1e5_m_per_s": 4.46, "resistivity_times_mean_free_path_1e-16_ohm_m2": 107, "lowest_plasma_frequency_eV": 1.08, "highest_plasma_frequency_eV": 1.87, "resistivity_times_mean_free_path_along_best_axis_1e-16_ohm_m2": 89.3, "resistivity_times_mean_free_path_along_worst_axis_1e-16_ohm_m2": 176}, "structure": {"cell": {"a": 4.66, "c": 7.454}, "sites": [["Dy", "2a", 0, 0, 0], ["Au", "2b", "1/3", "2/3", 0.1682], ["Sn", "2b", "1/3", "2/3", 0.7737]], "relaxed_in": "r²SCAN", "starting_structure": "a calculated one from the Materials Project"}, "ground_state": {"method": "r²SCAN", "program": "our DFT code", "energy_above_hull_meV_per_atom": 58, "magnetic_order_without_4f_moments": "none"}, "notes_on_the_results": {"notes": ["The plasma frequency is 1.87 eV in the ab plane and 1.08 along c, with a root mean square of 1.65. On their own k-mesh, these sums have 0.12 states per eV and atom at the Fermi level.", "The resistivity times λ is 89.3 × 10⁻¹⁶ Ω m² in the ab plane and 176 along c, with a harmonic mean of 107.", "The remaining notes are on the crystal's structure and ground state.", "The crystal lies 58 meV per atom above another structure of this formula, one built by analogy with a form of HoAuSn, in space group F-43m."]}, "run_times": {"this_property": ["Our DFT code, r²SCAN single point with band energies, 2 runs (6 atoms, 486 k-points): 17 s (bands at 56 k-points) and 24 s (bands at 120 k-points) on 4 vCPUs (AMD EPYC).", "Our DFT code, r²SCAN single point with band energies, 3 runs (6 atoms, 486 k-points): from 14 s (bands at 308 k-points) to 16 s (bands at 320 k-points) on 16 vCPUs (AMD EPYC), summing to 45 s.", "BoltzTraP2, band interpolation and Boltzmann transport, 3 runs (6 atoms, 3 bands): from 5 s (56 irreducible k-points) to 6 s (120 irreducible k-points) on 4 vCPUs (AMD EPYC), summing to 16 s.", "Together these used 16 vCPU-minutes."]}}